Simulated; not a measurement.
{"formula": "LaY2Pd9", "space_group": "R-3m", "property": "relaxed structure and formation energy", "method": {"name": "r²SCAN", "program": "dft", "known_error": "On alloys and other crystals with few anions or none in our tests, it missed measured formation enthalpies by 0.05 eV per atom and volumes by 1.5% on average. Its competing phases and elements may have used any of our builds. Put on one zero, their energies agreed within 0.13 meV per atom in nine of ten, but about one magnetic run in fifty ended in another state."}, "notes": ["A learned potential took the relaxation's first steps, and DFT finished it. No distortion of lower symmetry was looked for, except any that an order of spins or orbitals brings, so the crystal may be unstable against one.", "The hull is built from a list of measured and predicted phases of these elements, in the same method. Most of those were relaxed by a learned potential and then loosely by DFT, which in a few left the potential's cell as it was.", "In our tests the cohesive energies of 22 transition metals missed by 0.4 eV per atom on average, and a compound carries its elements' errors in proportion.", "The states at the Fermi level are averaged over about 0.1 eV.", "A label such as Pd1 counts that element's sites, in the structure's order.", "The formation energy is relative to double hcp La, hcp Y (ferromagnetic in r²SCAN, unlike the real metal; the moments lower that metal by about 40 meV per Y atom) and fcc Pd (ferromagnetic in r²SCAN, unlike the real metal; the moments lower that metal by about 10 meV per Pd atom)."], "structure": {"cell": {"a": 5.367, "c": 26.701}, "sites": [["La", "3a", 0, 0, 0], ["Y", "6c", 0, 0, 0.1397], ["Pd", "3b", 0, 0, 0.5], ["Pd", "6c", 0, 0, 0.3334], ["Pd", "18h", 0.1648, 0.8352, 0.2474]], "relaxed_in": "r²SCAN", "before_relaxation": {"source": "a guess, made by putting other elements into a known structure and scaling its cell", "space_group": "R-3m", "cell": {"a": 5.428, "c": 26.457}, "sites": [["La", "3a", 0, 0, 0], ["Y", "6c", 0, 0, 0.1404], ["Pd", "3b", 0, 0, 0.5], ["Pd", "6c", 0, 0, 0.3329], ["Pd", "18h", 0.1643, 0.8357, 0.2474]]}}, "values": {"formation_energy_eV_per_atom": -0.76, "energy_above_hull_meV_per_atom": 102, "cohesive_energy_eV_per_atom": 4.85, "band_gap_eV": 0.0, "states_at_fermi_level_per_eV_per_atom": 0.5, "unenhanced_sommerfeld_coefficient_mJ_per_K2_per_mol_of_atoms": 1.17, "density_g_per_cm3": 9.53, "volume_Å3_per_atom": 18.5, "magnetic_order": "none", "dimensions_of_bonding": 3, "is_polar": false, "nearest_neighbours_Å": {"Pd–Pd": 2.65, "Y–Pd": 3.04, "La–Pd": 3.1}, "neighbours": {"La": "18 Pd (6 at 3.10 and 12 at 3.53 Å) and 2 Y at 3.73 Å", "Y": "12 Pd (6 at 3.04, 3 at 3.18 and 3 at 3.26 Å), 3 Y at 3.42 Å and 1 La at 3.73 Å", "Pd1": "6 Pd at 2.66 Å and 6 Y at 3.18 Å [icosahedron]", "Pd2": "9 Pd (3 at 2.76, 3 at 2.78 and 3 at 3.10 Å) and 3 La at 3.10 Å", "Pd3": "7 Pd at 2.65 to 2.78 Å, 3 Y (2 at 3.04 and 1 at 3.26 Å) and 2 La at 3.53 Å [icosahedron]"}, "lowest_mixture_of_other_formulas": [{"formula": "YPd3", "space_group": "Pm-3m", "share_of_atoms": 0.667, "formation_energy_eV_per_atom": -0.883, "structure_is_from": "the Materials Project"}, {"formula": "LaPd3", "space_group": "Pm-3m", "share_of_atoms": 0.333, "formation_energy_eV_per_atom": -0.82, "structure_is_from": "the Materials Project"}], "energy_above_that_mixture_meV_per_atom": 102}, "notes_on_the_results": {"notes": ["Another structure of this formula, one from Alexandria in space group P4/mmm, lies 100 meV per atom below the crystal. That structure has a formation energy of −0.860 eV per atom and 17.6 Å³ per atom, and is listed with 12 atoms in its primitive cell. On its own mesh of k-points, that structure's gap is zero in r²SCAN.", "No lower state came from starting with parallel spins."]}, "run_times": {"relaxation_and_ground_state": ["The learned potential PET-MAD, first guess at the structure, which DFT may not use (12 atoms): 10 s on 4 vCPUs (Intel Xeon).", "r²SCAN single point, 5 runs (12 atoms): from 13 s (196 k-points, light settings) to 36 s (500 k-points) on 4 vCPUs (Intel Xeon), summing to 2.1 min.", "r²SCAN relaxation (12 atoms, 196 k-points, 5 steps): 12 s on 16 vCPUs (Intel Xeon).", "r²SCAN single point with band energies (12 atoms, 242 k-points, bands at 98 k-points): 13 s on 16 vCPUs (Intel Xeon).", "Together these used 16 vCPU-minutes."]}}